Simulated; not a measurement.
{"material": "amorphous Ga₅₃Sn₃₆Zn₁₁ oxide", "family": "amorphous oxide semiconductors", "design": {"base": "Ga", "second": "Sn", "second_percent": 36, "third": "Zn", "third_percent": 11, "fourth": null, "fourth_percent": 0}, "nominal_atomic_percent": {"Ga": 20.19, "O": 61.9, "Sn": 13.71, "Zn": 4.19}, "method": "One cell of this glass, which learned potentials quenched from the melt and DFT then relaxed. One cell's values scatter about the glass's. Springs kept the hot anions from pairing. So fast a quench leaves more disorder than a real glass has, and the composition may really crystallise or unmix. VASP then calculated the cells in r²SCAN+rVV10 at one k-point, without spin. A cell counts as relaxed if no force is over 0.15 eV/Å. A learned potential proposes how the ions follow a strain or a field, and directions in which it slides are pinned. That can leave one cell's modulus a fifth too high. The moduli are Voigt's averages, an upper bound. Neighbours are counted within 1.32 times the cation's usual distance to its three nearest anions, and their means are over the cations. The mean bond length averages each kind of bond's median. The formation energy is from the elements' crystals and molecules, whose runs had their own cutoff and k-meshes, with no correction. The electrons' responses are plain r²SCAN's. ε∞ is from our DFT code, by perturbation theory on a 3×3×3 mesh, with the cells as VASP had relaxed them. The ions' part of κ is VASP's, with Born charges from a finite field at one k-point. The spectrum is VASP's, of independent electrons on a 3×3×3 mesh, with the empty bands raised by HSE06's shift. Tauc's line is fitted where α is 30,000 to 200,000 per cm, and no gap is given where it ends well below the cells' lowest transitions. The index is at 633 nm, from our DFT code's ε∞, with that spectrum's dispersion.", "check_against_measurements": {"summary": "Against measurements on dense films and bulk glasses of oxides and oxynitrides, this method's mean error, and its root-mean-square error in a change, were: density 1% low and 5% (45 cases); Young's modulus 18% low and 21% (29 cases); index 1% high and 3% (34 cases); dielectric constant κ 3% low and 37% (76 cases); Tauc gap 13% low and 23% (31 cases, and 1 with no value). Over amorphous materials of all sorts, they were 1% high and 2% for 50 bond lengths, and 1% high and 13% for 53 coordination numbers. No formation energy or thermal conductivity was compared. Those cases had ε∞ from VASP's finite field at one k-point, so the index and κ with our DFT code's ε∞ haven't been compared with measurements.", "properties": {"density": {"bar": "met", "least_change_taken_as_resolved": "12%"}, "Young's modulus": {"bar": "missed, with an error in a change of 21% (23% among films), against a bar of 11% and 64% for predicting no change", "least_change_taken_as_resolved": "26%"}, "refractive index": {"bar": "missed, with an error in a change of 4.1% among films, against a bar of 3.5% and 19% for predicting no change", "least_change_taken_as_resolved": "7%"}, "dielectric constant κ": {"bar": "missed, with an error in a change of 37% (45% among films), against a bar of 15% and 90% for predicting no change", "least_change_taken_as_resolved": "57%"}, "mean bond length": {"bar": "missed, with an error in a change of 2.7% among films, against a bar of 2% and 22% for predicting no change", "least_change_taken_as_resolved": "4%"}, "mean coordination number": {"bar": "missed, with an error in a change of 13% (15% among films), against a bar of 10% and 69% for predicting no change", "least_change_taken_as_resolved": "17%"}}}, "atoms_in_the_cell": {"Ga": 20, "O": 62, "Sn": 14, "Zn": 4}, "density_g_per_cm3": 5.932, "youngs_modulus_gpa": 119.884, "mean_coordination": 5.184, "mean_bond_length_angstrom": 1.982, "formation_energy_ev_per_atom": -1.858, "static_dielectric_constant": 13.509, "refractive_index": 2.028, "bulk_modulus_gpa": 106.368, "shear_modulus_gpa": 45.682, "electronic_dielectric_constant": 3.96, "hse06_gap_between_levels_at_gamma_ev": 2.85, "failures": [], "structure_from_the_learned_potential": {"cubic_cell_side_angstrom": 10.677, "positions_angstrom": {"Ga": [[3.856, 2.649, 9.986], [8.816, 7.607, 5.533], [0.013, 1.827, 3.195], [4.658, 6.047, 8.41], [2.691, 1.401, 1.429], [8.215, 6.128, 0.241], [6.27, 8.718, 3.779], [10.671, 7.393, 2.476], [3.265, 0.952, 4.259], [1.995, 4.589, 7.848], [4.118, 4.537, 1.617], [8.492, 0.393, 1.947], [0.342, 9.47, 7.385], [5.446, 7.52, 0.637], [4.257, 5.834, 5.07], [9.729, 6.769, 8.466], [1.93, 7.365, 8.906], [8.803, 10.62, 5.004], [1.669, 4.863, 3.564], [2.985, 10.352, 8.934]], "O": [[4.125, 0.78, 2.443], [7.147, 10.122, 7.865], [5.814, 4.625, 5.097], [0.331, 3.752, 2.881], [5.791, 9.213, 10.579], [6.927, 6.622, 1.519], [4.75, 8.721, 2.28], [7.021, 9.88, 2.535], [1.857, 8.252, 7.065], [3.115, 3.08, 8.351], [9.747, 5.979, 1.41], [1.537, 0.198, 7.831], [4.885, 1.769, 4.928], [9.933, 7.954, 7.005], [10.311, 2.307, 4.981], [0.574, 3.465, 7.375], [5.779, 6.886, 9.544], [8.603, 4.116, 6.714], [1.475, 8.844, 2.328], [8.371, 7.688, 9.796], [1.731, 1.222, 2.995], [5.824, 6.91, 4.027], [3.072, 7.282, 4.592], [0.597, 5.168, 5.037], [5.041, 4.082, 10.506], [9.739, 1.937, 1.6], [1.507, 6.281, 2.406], [2.504, 2.013, 5.701], [8.038, 4.292, 0.836], [0.718, 6.0, 7.788], [5.279, 9.556, 5.15], [8.77, 5.329, 9.128], [10.487, 7.814, 4.377], [4.228, 10.088, 7.491], [5.377, 1.455, 10.574], [3.474, 4.741, 3.5], [7.926, 2.483, 9.551], [4.576, 7.019, 6.73], [9.566, 1.653, 7.714], [0.147, 3.618, 10.069], [9.7, 0.164, 3.395], [10.491, 10.472, 5.869], [2.83, 8.729, 9.692], [5.557, 1.92, 7.543], [9.931, 9.953, 8.86], [8.433, 10.547, 0.144], [2.933, 3.197, 0.987], [9.558, 8.684, 1.771], [2.571, 10.002, 4.843], [3.167, 4.711, 6.245], [5.763, 3.925, 2.335], [6.978, 1.574, 1.958], [4.033, 6.412, 1.278], [2.845, 0.958, 10.302], [7.596, 7.089, 7.065], [8.364, 5.944, 4.739], [8.07, 3.69, 3.638], [7.899, 9.004, 4.872], [0.273, 7.542, 9.753], [5.55, 4.577, 7.743], [7.416, 1.067, 5.289], [2.949, 5.812, 8.994]], "Sn": [[0.744, 1.619, 6.617], [6.883, 5.371, 3.231], [6.607, 2.971, 0.471], [5.554, 10.586, 1.311], [4.231, 3.029, 6.588], [9.523, 3.532, 8.543], [6.982, 5.305, 6.605], [8.356, 0.617, 8.931], [9.739, 8.943, 10.563], [3.612, 8.734, 6.066], [3.036, 7.663, 2.558], [5.885, 0.33, 6.451], [9.551, 4.175, 4.911], [10.016, 3.932, 1.132]], "Zn": [[6.536, 2.294, 3.835], [0.801, 9.605, 4.021], [0.892, 6.883, 5.907], [6.753, 8.375, 8.749]]}}, "structure_relaxed_by_dft": {"cubic_cell_side_angstrom": 10.646, "positions_angstrom": {"Ga": [[3.822, 2.64, 9.949], [8.794, 7.593, 5.51], [0.006, 1.826, 3.186], [4.662, 5.994, 8.421], [2.668, 1.393, 1.429], [8.159, 6.121, 0.218], [6.25, 8.682, 3.76], [10.618, 7.376, 2.471], [3.26, 0.937, 4.245], [1.987, 4.572, 7.81], [4.093, 4.533, 1.593], [8.468, 0.379, 1.937], [0.369, 9.445, 7.371], [5.414, 7.516, 0.639], [4.259, 5.811, 5.039], [9.687, 6.765, 8.449], [1.932, 7.321, 8.907], [8.783, 10.603, 5.008], [1.676, 4.85, 3.575], [3.008, 10.299, 8.925]], "O": [[4.116, 0.783, 2.44], [7.155, 10.083, 7.816], [5.812, 4.577, 5.076], [0.32, 3.753, 2.884], [5.754, 9.206, 10.519], [6.896, 6.623, 1.524], [4.731, 8.699, 2.272], [7.001, 9.843, 2.514], [1.875, 8.217, 7.069], [3.094, 3.053, 8.307], [9.698, 5.975, 1.41], [1.568, 0.205, 7.814], [4.879, 1.761, 4.913], [9.91, 7.943, 6.986], [10.274, 2.293, 4.978], [0.56, 3.457, 7.349], [5.804, 6.84, 9.537], [8.574, 4.108, 6.685], [1.455, 8.84, 2.29], [8.354, 7.692, 9.762], [1.715, 1.198, 2.998], [5.798, 6.867, 4.016], [3.058, 7.262, 4.576], [0.602, 5.158, 5.047], [5.008, 4.092, 10.454], [9.719, 1.928, 1.569], [1.494, 6.262, 2.408], [2.501, 2.013, 5.674], [7.996, 4.29, 0.84], [0.706, 5.982, 7.78], [5.256, 9.525, 5.123], [8.71, 5.315, 9.09], [10.458, 7.798, 4.366], [4.25, 10.024, 7.485], [5.339, 1.458, 10.531], [3.483, 4.72, 3.487], [7.9, 2.476, 9.527], [4.587, 6.976, 6.72], [9.53, 1.647, 7.682], [0.138, 3.627, 10.034], [9.671, 0.166, 3.39], [10.478, 10.442, 5.853], [2.856, 8.676, 9.706], [5.528, 1.892, 7.541], [9.935, 9.941, 8.85], [8.384, 10.511, 0.13], [2.895, 3.192, 0.984], [9.495, 8.686, 1.783], [2.565, 9.957, 4.84], [3.162, 4.699, 6.219], [5.741, 3.913, 2.319], [6.954, 1.574, 1.939], [3.993, 6.403, 1.255], [2.815, 0.938, 10.28], [7.58, 7.072, 7.041], [8.352, 5.932, 4.695], [8.067, 3.667, 3.599], [7.866, 8.989, 4.856], [0.279, 7.521, 9.754], [5.549, 4.527, 7.727], [7.398, 1.088, 5.282], [2.946, 5.764, 8.989]], "Sn": [[0.754, 1.614, 6.605], [6.883, 5.349, 3.199], [6.572, 2.971, 0.456], [5.54, 10.567, 1.299], [4.23, 3.016, 6.56], [9.484, 3.528, 8.51], [6.954, 5.294, 6.582], [8.34, 0.613, 8.899], [9.728, 8.93, 10.547], [3.616, 8.688, 6.054], [3.008, 7.655, 2.54], [5.876, 0.322, 6.428], [9.531, 4.163, 4.888], [9.974, 3.928, 1.132]], "Zn": [[6.505, 2.299, 3.811], [0.793, 9.601, 4.002], [0.895, 6.875, 5.9], [6.722, 8.361, 8.719]]}}, "run_times": ["r²SCAN response to a field in our DFT code, 4 runs (97 to 100 atoms): 27 to 31 s each on one H100."]}